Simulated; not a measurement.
{"formula": "YSbI6", "space_group": "C2", "property": "relaxed structure and formation energy", "method": {"name": "r²SCAN+rVV10", "program": "our DFT code", "known_error": "On layered crystals in our tests, it missed measured formation enthalpies by 0.08 eV per atom and volumes by 1.9% on average. Its competing phases and elements may have used any of our builds. Put on one zero, their energies agreed within 0.13 meV per atom in nine of ten, but about one magnetic run in fifty ended in another state."}, "notes": ["A learned potential took the relaxation's first steps, and DFT finished it. No distortion of lower symmetry was looked for, except any that an order of spins or orbitals brings, so the crystal may be unstable against one.", "The values with spin–orbit coupling rest on a further run, with no atom moved. All the others leave it out. In our tests on six compounds, our DFT code and VASP differed by 0.01 eV per atom on average in the coupling's effect on the formation energy.", "The hull is built from a list of measured and predicted phases of these elements, in the same method. Most of those were relaxed by a learned potential and then loosely by DFT, which in a few left the potential's cell as it was.", "In our tests the cohesive energies of 22 transition metals missed by 0.4 eV per atom on average, and a compound carries its elements' errors in proportion.", "A label such as I1 counts that element's sites, in the structure's order.", "Through its 6 I, Y shares edges with 3 Sb. Through its 6 I, Sb shares edges with 3 Y.", "Our list of phases has no other structure of this formula, so none was compared.", "The gap of a halide in r²SCAN+rVV10 is typically 25 to 35% too narrow, by our tests.", "With spin–orbit coupling a gap in r²SCAN+rVV10 is usually too narrow, so it needn't be nearer the real one than the gap without."], "values": {"formation_energy_eV_per_atom": -0.992, "energy_above_hull_meV_per_atom": 3, "cohesive_energy_eV_per_atom": 2.97, "band_gap_eV": 2.6, "gap_is_direct": false, "least_direct_gap_eV": 2.7, "density_g_per_cm3": 4.79, "volume_Å3_per_atom": 42.14, "magnetic_order": "none", "formation_energy_with_spin_orbit_eV_per_atom": -0.974, "band_gap_with_spin_orbit_eV": 2.37, "least_direct_gap_with_spin_orbit_eV": 2.41, "dimensions_of_bonding": 2, "is_polar": true, "nearest_neighbours_Å": {"Sb–I": 3.02, "Y–I": 3.02}, "neighbours": {"Y": "6 I (2 at 3.02 and 4 at 3.03 Å) [YI₆ octahedron]", "Sb": "6 I (4 at 3.02 and 2 at 3.03 Å) [SbI₆ octahedron]", "I1": "1 Y at 3.03 Å and 1 Sb at 3.03 Å", "I2": "1 Y at 3.02 Å and 1 Sb at 3.02 Å", "I3": "1 Sb at 3.02 Å and 1 Y at 3.03 Å"}, "lowest_mixture_of_other_formulas": [{"formula": "SbI3", "space_group": "R-3", "share_of_atoms": 0.5, "formation_energy_eV_per_atom": -0.367, "structure_is_from": "the Materials Project"}, {"formula": "YI3", "space_group": "R-3", "share_of_atoms": 0.5, "formation_energy_eV_per_atom": -1.624, "structure_is_from": "the Materials Project"}], "energy_above_that_mixture_meV_per_atom": 3}, "structure": {"cell": {"a": 7.488, "b": 12.961, "c": 7.375, "beta": 109.59}, "sites": [["Y", "2a", 0, 0, 0], ["Sb", "2a", 0, 0.3333, 0], ["I", "4c", 0.2416, 0.1663, 0.2548], ["I", "4c", 0.2477, 0.3364, 0.7498], ["I", "4c", 0.248, 0.9967, 0.7494]], "relaxed_in": "r²SCAN+rVV10", "before_relaxation": {"source": "a calculated one from the Open Quantum Materials Database", "space_group": "C2", "cell": {"a": 7.661, "b": 13.314, "c": 7.641, "beta": 109.11}, "sites": [["Y", "2a", 0, 0, 0], ["Sb", "2a", 0, 0.3323, 0], ["I", "4c", 0.2262, 0.1661, 0.2474], ["I", "4c", 0.247, 0.3413, 0.758], ["I", "4c", 0.2469, 0.991, 0.758]]}}, "notes_on_the_results": {"notes": ["The strongest bonds, judged by their lengths, form layers, and the shortest contact between those is I–I at 4.24 Å.", "The formation energy is relative to hcp Y (ferromagnetic in r²SCAN+rVV10, unlike the real metal; the moments lower that metal by about 40 meV per Y atom), rhombohedral Sb and solid I₂.", "The relaxed crystal is itself among the listed phases, one from OQMD.", "No moments survive from a start with parallel spins.", "The band gap is indirect, from a point near k = (0.22, 0.22, 0.18) to the zone-boundary point k = (0.5, 0.5, −0.5). The least direct gap lies at a point near k = (0.24, 0, 0.3). Here k is in the reciprocal axes of the conventional cell."]}, "run_times": {"relaxation_and_ground_state": ["The learned potential PET-MAD, first guess at the structure, which DFT may not use (8 atoms): 18 s on 4 vCPUs (AMD EPYC).", "Our DFT code, r²SCAN+rVV10 single point, 2 runs (8 atoms, 3×3×3 k-mesh): 12 s and 24 s (spin-polarised) on 4 vCPUs (Intel Xeon).", "Our DFT code, r²SCAN+rVV10 relaxation (8 atoms, 3×3×3 k-mesh, 6 steps): 36 s on 4 vCPUs (Intel Xeon).", "Our DFT code, r²SCAN+rVV10 relaxation (8 atoms, 5×5×5 k-mesh, 2 steps): 19 s on 16 vCPUs (AMD EPYC).", "Our DFT code, r²SCAN+rVV10 single point with band energies, 3 runs (8 atoms, 3×3×3 k-mesh): from 10 s (bands at 67 k-points) to 15 s (bands at 78 k-points) on 16 vCPUs (AMD EPYC), summing to 35 s.", "Our DFT code, r²SCAN+rVV10+SOC single point with band energies, 2 runs (8 atoms, 3×3×3 k-mesh): 13 s (bands at 14 k-points) and 17 s (with a search for the band edges over many further k-points) on 16 vCPUs (AMD EPYC).", "Together these used 28 vCPU-minutes."]}}